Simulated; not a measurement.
{"formula": "AgZn8", "space_group": "C2/m", "property": "electric field gradients and quadrupole couplings", "method": {"name": "r²SCAN", "program": "dft", "known_error": "In our tests on 74 crystals, 83 quadrupole couplings of various elements lay typically 10% from the measured ones, and within 25% four times in five, though small ones can be far off."}, "caution": "Some of these results are doubtful; see the notes after them.", "structure": {"cell": {"a": 4.786, "b": 8.32, "c": 6.689, "beta": 103.81}, "sites": [["Ag", "2a", 0, 0, 0], ["Zn", "4g", 0, 0.3336, 0], ["Zn", "4i", 0.2258, 0, 0.6619], ["Zn", "8j", 0.2184, 0.3305, 0.6635]], "relaxed_in": "r²SCAN", "starting_structure": "a calculated one from the Alexandria database"}, "values": {"sites": null}, "ground_state": {"method": "r²SCAN", "program": "dft", "energy_above_hull_meV_per_atom": 10, "magnetic_order": "none"}, "notes_on_the_results": {"notes": ["The gradients are for atoms at rest. Vzz is the tensor's principal value of largest size, in 10²¹ V/m², and η its asymmetry. C_Q is the size of eQVzz/h, for ⁶⁷Zn, which has spin 5/2 and Q = +122 mb (Stone, IAEA, INDC(NDS)-0833, 2021). A site's number counts its element's sites in the structure's order. None is given as a value, since a gradient at Zn didn't settle.", "The gradient at Zn1 didn't settle, since its Vzz of about +0.07 changes by 0.06 on a coarser mesh of k-points.", "At Zn2, Vzz = −1.27 along c and η = 0.50, so ⁶⁷Zn has C_Q = 3.74 MHz and its highest NQR line at 1.07 MHz.", "At Zn3, Vzz = −1.20 at 32° to its shortest bond (to Zn) and η = 0.65 to 0.77, so ⁶⁷Zn has C_Q = 3.53 MHz and its highest NQR line at 0.979 MHz. A coarser mesh of k-points changes it by 7%.", "Vzz at other sites: Ag −0.21. Vzz at Ag is unsure, since it changes much with the k-points.", "At another element's site that isn't called unsure, a coarser mesh of k-points may change the gradient by up to a quarter, or by 0.04 × 10²¹ V/m² where it is small.", "The remaining notes are on the crystal's structure and ground state.", "The crystal's relaxation began in space group P-1 with 9 atoms in the primitive cell, and ended within 0.03 Å of the higher symmetry of space group C2/m."]}, "run_times": {"this_property": ["r²SCAN single point with electric field gradients, 2 runs (9 atoms): 34 s (1,456 k-points) and 58 s (3,179 k-points) on 16 vCPUs (AMD EPYC)."]}}